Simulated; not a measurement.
{"formula": "Mg3FeRh4", "space_group": "Pmmm", "property": "magnetic moments under pressure", "method": {"name": "r²SCAN, from cells of slightly less and more volume with the shape and atoms relaxed, at 0 K", "program": "dft", "known_error": "In our tests of r²SCAN on three strongly magnetic metals, the net moment's fall with pressure was within 12% of the measured one in two of them, but three times too small in YFe₂, and in 29 crystals whose d ln m/d ln V was 1 or more, another meta-GGA found no magnetic order in half, and typically differed by a factor of two in the rest."}, "notes": ["The remaining notes are on the crystal's structure and ground state.", "r²SCAN puts the magnetic metals Cr, Fe and Co too low in energy beside many of their compounds, so one that has been made can seem unstable, most of all where that element is among its competing phases.", "r²SCAN can give a metal moments that are too large, or that the real one lacks, and can choose the wrong order."], "values": {"log_moment_slope_with_log_volume": 0.55, "hydrostatic_bulk_modulus_GPa": 143}, "structure": {"cell": {"a": 3.059, "b": 4.332, "c": 8.66}, "sites": [["Mg", "1a", 0, 0, 0], ["Mg", "2r", 0, 0.5, 0.2503], ["Fe", "1c", 0, 0, 0.5], ["Rh", "1f", 0.5, 0.5, 0], ["Rh", "1h", 0.5, 0.5, 0.5], ["Rh", "2s", 0.5, 0, 0.2637]], "relaxed_in": "r²SCAN", "starting_structure": "a calculated one from the Alexandria database"}, "ground_state": {"method": "r²SCAN", "program": "dft", "energy_above_hull_meV_per_atom": 6, "magnetic_order": "antiferromagnetic"}, "notes_on_the_results": {"notes": ["With 2% less and more volume (steps of 0.02 in ln V), and the shape and atoms relaxed, in the same magnetic order, the pressure changes by +2.99 and −2.72 GPa, which is a bulk modulus of 143 GPa. Each 1% of volume changes a by 0.33%, b by 0.33% and c by 0.34%.", "The integral of the spin density's size, which is 0.70 μB per atom, changes by −1.09% when squeezed and by +1.09% when stretched, so d ln m/d ln V is 0.55."]}, "run_times": {"this_property": ["r²SCAN relaxation in a fixed cell, 6 runs (16 atoms, 352 k-points, spin-polarised): from 33 s (1 step) to 83 s (4 steps) on 16 vCPUs (AMD EPYC), summing to 6.0 min."]}}